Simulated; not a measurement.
{"formula": "Y4TaN5", "space_group": "I4", "property": "surface energy and work function", "of": {"face": "(1 0 1)", "terminations": ["Y, with N at 0.51 Å, Y at 0.82 Å, N at 1.26 Å and Ta at 1.79 Å beneath it as cut", "N, with Y at 0.21 Å beneath it as cut"]}, "method": {"name": "r²SCAN on a slab", "program": "dft", "known_error": "In our r²SCAN tests, work functions were 0.2 eV too low on average and up to 0.7 (37 faces of 16 crystals), and five elements' mean surface energies within 21% of measurement; compounds' are untested."}, "notes": ["Those differ slightly, which adds to the error of any difference between the runs, and can by itself fail a check.", "The surface stress is rough: in our test on one face of a metal, it went from 0.8 to 1.9 N/m with the mesh and the thickness.", "The cut breaks 26.8 Y–Y (3.35 to 3.39 Å), 23.8 Y–N (2.40 to 2.56 Å), 11.9 Y–Ta (3.27 to 3.54 Å) and 3.0 Ta–N (2.86 Å) bonds per nm², for the two new faces together.", "The slab's two sides differ, so its energy and stress are their means, and any pair of numbers is in the order of the terminations.", "The slab is bare and stoichiometric. A learned potential (PET-OMat) chose its cut and starting positions, from which r²SCAN relaxed it, with its middle held. A reconstruction may have been missed, and no other thickness was tried.", "The values leave out spin–orbit coupling."], "structure": {"cell": {"a": 7.504, "c": 4.861}, "sites": [["Y", "8c", 0.1013, 0.3013, 0], ["Ta", "2a", 0, 0, 0.4609], ["N", "2a", 0, 0, 0.0496], ["N", "8c", 0.0927, 0.2769, 0.4968]], "relaxed_in": "r²SCAN", "starting_structure": "a calculated one from the Alexandria database", "slab": {"atoms": 30, "thickness_A": 12.2, "surface_cell": {"a": 5.84, "b": 5.84, "gamma": 80.0}}}, "values": {"mean_surface_energy_J_per_m2": 1.6, "work_function_eV": [3.1, 2.07], "mean_tensile_surface_stress_averaged_over_directions_N_per_m": 0.6, "outer_atoms_move_out_from_slab_middle_A": [{"Y": -0.05}, {"N": -0.11}]}, "ground_state": {"method": "r²SCAN", "program": "dft", "energy_above_hull_meV_per_atom": 63, "magnetic_order": "none"}, "notes_on_the_results": {"notes": ["Another cut of this face gives 1.7 J/m², as the mean of its two sides."]}, "run_times": {"this_property": ["The learned potential PET-OMat, first guess at the structure, which DFT may not use (10 atoms): 11 s on 4 vCPUs (AMD EPYC).", "The learned potential PET-OMat, screening and relaxations of candidate slabs, 3 runs (at most 112 atoms): from 38 s (1 face) to 3.4 min (14 faces) on 16 vCPUs (AMD EPYC), summing to 4.9 min.", "r²SCAN relaxation in a fixed cell (50 atoms, 25 k-points, cell with vacuum, 7 steps): 21 s on one H100 GPU.", "r²SCAN single point (50 atoms, 64 k-points, cell with vacuum): 72 s on 16 vCPUs (AMD EPYC).", "r²SCAN single point (10 atoms, 1,728 k-points): 2.5 min on 4 vCPUs (Intel Xeon 6975P-C).", "r²SCAN relaxation in a fixed cell, 3 runs (cell with vacuum): from 71 s (30 atoms, 56 k-points, 7 steps) to 3.4 min (60 atoms, 28 k-points, 10 steps) on 16 vCPUs (AMD EPYC), summing to 6.0 min.", "r²SCAN single point, 6 runs: from 42 s (10 atoms, 1,560 k-points) to 2.8 min (60 atoms, 50 k-points, cell with vacuum) on 16 vCPUs (AMD EPYC), summing to 7.4 min.", "Together these used 5.4 vCPU-hours and 21 s of an H100.", "These runs were for 4 cuts of its faces together."]}}